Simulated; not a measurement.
{"formula": "PbFeBr5", "space_group": "C2/c", "property": "effective masses", "method": {"name": "r²SCAN+U+rVV10 without spin–orbit coupling or phonons, as the bare bands' conductivity masses, averaged over each edge's carriers at 300 K", "program": "The DFT code and BoltzTraP2 26.3.1"}, "notes": ["A carrier's mass is the harmonic mean over directions.", "The distance to the next band is the least at one k-point, among the states within 0.1 eV of the edge.", "Spin–orbit coupling on its heavy atoms can change the masses markedly.", "The moments are held in their order, which a real crystal may have lost at 300 K. Another order, even of nearly the same energy, can halve or double a heavy mass.", "These masses can depend strongly on the U, and with the same U two codes differed by a quarter in one of our tests. Real carriers in such a crystal may hop as small polarons, which are left out.", "Coordinates of k are in the reciprocal axes of the conventional cell.", "The remaining notes are on the crystal's structure and ground state.", "In our tests on five chlorides and bromides, the gap in r²SCAN with a U was up to 1.5 eV too narrow.", "r²SCAN+U+rVV10 can choose the wrong magnetic order, or give one to a crystal that really has none."], "caution": "Some of these results are doubtful; see the notes after them.", "values": {"electron_mass_mₑ": 18, "electron_masses_by_direction_mₑ": {"at 2° from a": 11, "along b": 16, "at 2° from the normal to the ab plane": 48}, "electron_density_of_states_mass_mₑ": 13, "effective_density_of_conduction_states_at_300_K_per_cm3": 1.2e+21, "conduction_bottom_at": "near k = (0.95, 0.02, −0.25)", "distance_to_the_next_conduction_band_of_its_spin_eV": 0.0, "hole_mass_mₑ": 0.68, "hole_masses_by_direction_mₑ": {"along c": 0.26, "normal to the bc plane": 2.3, "along b": 8.2}, "hole_density_of_states_mass_mₑ": 2.1, "effective_density_of_valence_states_at_300_K_per_cm3": 7.5e+19, "valence_top_at": "near k = (0, 0.46, 0)", "distance_to_the_next_valence_band_of_its_spin_eV": 0.6}, "structure": {"cell": {"a": 10.915, "b": 9.904, "c": 10.965, "beta": 119.25}, "sites": [["Pb", "4a", 0, 0, 0], ["Fe", "4e", 0, 0.4233, 0.25], ["Br", "4e", 0, 0.9048, 0.25], ["Br", "8f", 0.0348, 0.2995, 0.4483], ["Br", "8f", 0.1915, 0.4275, 0.8245]], "relaxed_in": "r²SCAN+U+rVV10 (U = 2.5 eV on Fe)", "starting_structure": "a calculated one from the Alexandria database"}, "ground_state": {"method": "r²SCAN+U+rVV10", "program": "dft", "energy_above_hull_meV_per_atom": 104, "magnetic_order": "antiferromagnetic"}, "notes_on_the_results": {"notes": ["HSE06 puts the conduction bottom at zone-boundary point k = (0, 0, 0.5), so the electrons' masses may differ from these."], "on_the_method": {"known_error": "We have no test on magnets or on bands as narrow as its electrons', whose masses depend strongly on the functional and the U, and whose real carriers often hop as small polarons."}}, "run_times": {"this_property": ["r²SCAN+U+rVV10 single point with band energies, 6 runs (14 atoms, 98 k-points, spin-polarised): from 25 s (bands at 2 k-points) to 2.7 min (bands at 320 k-points) on 16 vCPUs, summing to 8.5 min.", "BoltzTraP2, band interpolation and Boltzmann transport (14 atoms, 12 bands, 498 irreducible k-points): 5 s on 4 vCPUs (Intel Xeon).", "Together these used 2.3 vCPU-hours."]}}